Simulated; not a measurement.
{"formula": "MgHgZn2Se4", "space_group": "I-42m", "property": "refractive index and optical absorption", "method": {"name": "r²SCAN+rVV10 by independent particles, moved to HSE06's gap, without excitons, local fields, phonons or spin–orbit coupling", "program": "dft", "known_error": "In our tests on 54 crystals with direct gaps over 1.2 eV, it missed the refractive index measured below the gap by 3% on average, while Abbe numbers were about a quarter too high, and absorption near the edge was often only half the measured."}, "notes": ["If p, d or f levels of Hg form a band edge, spin–orbit coupling mixes them, which can shrink the spread between polarisations.", "The onsets share the error of HSE06's gap. In our tests on 150 semiconductors to which it gave 1 to 4 eV, HSE06 missed the measured gap by 0.3 eV on average, and was up to about 1 eV too narrow in ionic ones.", "The remaining notes are on the crystal's structure and ground state.", "The gap in r²SCAN+rVV10 is typically 20 to 30% too narrow, by our tests.", "With spin–orbit coupling a gap in r²SCAN+rVV10 is usually too narrow, so it needn't be nearer the real one than the gap without."], "caution": "Some of these results are doubtful; see the notes after them.", "structure": {"cell": {"a": 5.791, "c": 11.837}, "sites": [["Mg", "2a", 0, 0, 0], ["Hg", "2b", 0, 0, 0.5], ["Zn", "4d", 0, 0.5, 0.25], ["Se", "8i", 0.2421, 0.2421, 0.1353]], "relaxed_in": "r²SCAN+rVV10", "starting_structure": "a calculated one from the Alexandria database"}, "values": {"refractive_index_at_long_wavelengths": 2.5, "electronic_permittivity": 6.26, "refractive_index_at_589_nm": 2.83, "refractive_index_at_589_nm_by_polarisation": {"across c": 2.82, "along c": 2.84}, "birefringence_at_long_wavelengths": 0.0, "birefringence_at_589_nm": 0.019, "abbe_number": null, "onset_of_direct_absorption_at_1_per_μm_eV": 2.02, "onset_above_band_gap_eV": 0.04, "onset_of_direct_absorption_at_10_per_μm_eV": 3.14, "direct_absorption_at_589_nm_per_μm": 2.1, "efficiency_of_an_ideal_solar_cell_0.5_μm_thick_by_direct_absorption_percent": 21.6}, "ground_state": {"method": "r²SCAN+rVV10", "program": "dft", "energy_above_hull_meV_per_atom": 29, "magnetic_order": "none"}, "notes_on_the_results": {"notes": ["Every transition is moved up by 0.53 eV, which makes the least direct gap 1.98 eV, as in HSE06. That is also its band gap.", "The transition across r²SCAN+rVV10's least direct gap, at Γ, is allowed: its Kane energy 2|p|²/m is 6.8 eV, as a mean over polarisations (10 across c and 0.00 along c). That is summed over the 2 transitions within about 0.03 eV of the lowest. Another strong transition lies only 0.10 eV higher, and isn't counted.", "Some polarisation reaches 1 per μm at 2.00 eV, and at 2.09 eV all of them do, a spread of 0.09 eV. By axis, it is first reached at 2.00 eV across c and 2.09 eV along c.", "Up to 9 eV, the mean ε₂, smoothed, has peaks of 7.2 at 3.8 eV and 9.6 at 6.1 eV.", "Light of 589 nm lies above the direct gap, so the index there is the real part of a complex one, which we haven't tested and which can change fast with the wavelength. The mean index rises by 0.1060 from 656 to 486 nm, for an Abbe number of 17.3, which doesn't count, since the crystal absorbs at or near those wavelengths.", "Sunlight (AM1.5G) offers 15.0 mA/cm² above the band gap of 1.98 eV, of which a film 500 nm thick on a mirror, with no reflection at its front, absorbs 14.0. With only the radiative loss of a perfect absorber with that gap, a film's efficiency would be 21.6%.", "Spin–orbit coupling, which is left out, narrows the least direct gap by 0.13 eV, and may move the onsets by as much."]}, "run_times": {"this_property": ["HSE06 single point (8 atoms, 75 k-points): 35 s on 16 vCPUs (AMD EPYC).", "r²SCAN+rVV10 single point with independent-particle optics, 2 runs (8 atoms, 75 k-points): 18 s (1 k-point for the optics, 13 empty bands) and 1.9 min (37 empty bands) on 4 vCPUs (AMD EPYC).", "Together these used 18 vCPU-minutes."]}}